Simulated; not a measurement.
{"formula": "LaRh2AsP", "space_group": "P4/nmm", "property": "orbital make-up of the electronic states", "method": {"name": "r²SCAN, with Löwdin's projections of the states", "program": "our DFT code", "known_error": "In our tests on 61 crystals, our DFT code and VASP agreed within 0.05 eV on a centre and 1 point on a share nine times in ten, but another choice of orbitals often changes a share by 10 to 60% of itself, and typically moves a centre by 0.1 eV, or by 0.3 for an early metal's d and 0.7 for a metal's p."}, "notes": ["Our DFT code projects the states on free atoms' orbitals, made orthogonal by Löwdin's method, and our own script averages over energy, so counts and shares are approximate.", "A shell's centre is the mean energy of the middle 80% of its filled states, over all its element's atoms, and its marks are the means around their 10% and 90% points. Its count includes its share of the bonds, so a formally empty shell has one too.", "Energies are from the Fermi level, and states are counted down to −12 eV, or −17 for La 5d, As 4s, As 4p and P 3p. A shell may have gaps between its marks, so its centre is a mean and needn't be a level. Weight in a distant band can pull a mark far out, and the centre too.", "Densities of states are of both spins, and are converged to about 5%, except beside narrow peaks and in dips. Those at the Fermi level are averaged over about 0.1 eV, so beside a steep edge they take in its tail.", "The rest of the states lies in shells that aren't named, such as most elements' outer s, or in no orbital, as between the atoms. Most metals' empty p shells aren't projected on, so their neighbours' counts and shares take in part of that weight.", "The d shell of La is wide enough to take in part of the neighbours' states, so its weight in the filled states and at the Fermi level can be too high.", "The f shell of La is empty in the free atom, so its count is mixed in from other states, and its weight in the filled states and at the Fermi level depends much on the projection."], "values": {"filled_shells": {"La 5d": {"electrons_per_atom": 2.2, "centre_eV": -2.96, "lower_mark_eV": null, "upper_mark_eV": -0.5}, "La 4f": {"electrons_per_atom": 0.2, "centre_eV": -2.1, "lower_mark_eV": -5.8, "upper_mark_eV": -0.3}, "Rh 4d": {"electrons_per_atom": 8.3, "centre_eV": -3.08, "lower_mark_eV": -5.5, "upper_mark_eV": -1.2}, "As 4s": {"electrons_per_atom": 1.5, "centre_eV": -11.89, "lower_mark_eV": -12.2, "upper_mark_eV": -8.2}, "As 4p": {"electrons_per_atom": 3.5, "centre_eV": -4.26, "lower_mark_eV": -5.7, "upper_mark_eV": -1.1}, "P 3p": {"electrons_per_atom": 3.5, "centre_eV": -4.37, "lower_mark_eV": -7.0, "upper_mark_eV": -1.0}}, "states_at_the_fermi_level_per_eV_per_atom": 0.48, "mean_states_per_eV_per_atom_in_ranges_from_the_fermi_level": {"−1.5 to 0 eV": 0.58, "−0.3 to 0 eV": 0.49, "0 to 0.3 eV": 0.52, "0 to 1.5 eV": 0.39}, "shares_at_the_fermi_level_percent": {"Rh 4d": 46, "La 5d": 20, "As 4p": 15, "P 3p": 9, "La 4f": 4, "As 4s": 1, "the rest": 6}, "states_at_the_fermi_level_per_eV_per_atom_of_its_element": {"La 5d": 0.48, "La 4f": 0.089, "Rh 4d": 0.55, "As 4s": 0.014, "As 4p": 0.36, "P 3p": 0.21}}, "structure": {"origin_choice": 2, "cell": {"a": 4.269, "c": 9.772}, "sites": [["La", "2c", 0.25, 0.25, 0.2631], ["Rh", "2a", 0.75, 0.25, 0], ["Rh", "2c", 0.25, 0.25, 0.6015], ["As", "2c", 0.25, 0.25, 0.8597], ["P", "2b", 0.75, 0.25, 0.5]], "relaxed_in": "r²SCAN", "starting_structure": "a calculated one from the Open Quantum Materials Database"}, "ground_state": {"method": "r²SCAN", "program": "our DFT code", "energy_above_hull_meV_per_atom": 66, "magnetic_order": "none"}, "notes_on_the_results": {"notes": ["Part of La 5d lies far down, among the s bands, which pull its lower mark down to −9.3 eV, so that isn't given as a value.", "Within 1.5 eV of the Fermi level the density of states, per eV and atom and averaged over about 0.1 eV, is highest (0.92) at the lower end of that range. Within 1.5 eV of the Fermi level it is lowest (0.27) at +1.35 eV."]}, "run_times": {"this_property": ["Our DFT code, r²SCAN single point with density of states (10 atoms, 256 k-points, 1,575-point k-mesh for the density of states): 21 s on 16 vCPUs (AMD EPYC)."]}}